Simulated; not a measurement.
{"layers_of": "Si", "formula": "Si", "series": "Only the coverage changes.", "face": "Mo₅Si₃(110)", "about": "Part of a network of reactions for the thermal atomic layer deposition of Mo5Si3 on itself. The slab was cut from the crystal at rev-vdW-DF2's lattice (a = 9.661, c = 4.905 Å), and is 6.8 Å thick, with its lowest 39% of atoms held and Si outermost. In rev-vdW-DF2 it had the lowest surface energy of 18 endings of 3 low-index faces that aren't polar, each in its smallest cell, at chemical potentials midway between those of the film's equilibria with its two neighbouring solids. In rev-vdW-DF2's tests of this slab with Cl, CO and an adatom, a finer k-mesh than the energies' moved an energy of adsorption by up to 0.01 eV (0.7%), a wider cell (where the site was the same) by 0.010 eV (0.5%), and more held layers by 0.11 eV (5.8%), where the percentages are of those energies' mean size.", "method": "Plane-wave PAW DFT in our DFT code. rev-vdW-DF2 made the structures and vibrations, from starts that learned potentials proposed, and r²SCAN+rVV10, optB88-vdW and RPBE are single points on those structures. optB88-vdW is close kin to rev-vdW-DF2, so their agreement shows little. RPBE has no dispersion, so it binds large fragments too weakly, to the slab and to each other. A star marks what is adsorbed. Energies are electronic, with no zero-point energy unless they say so. PET-MAD ran with D3 dispersion. The slab is Mo30Si24, with its lowest 21 atoms held, in a cell of 1.01 nm² by 22.5 Å, with a dipole correction. Its k-mesh is 2×2 shifted for structures and 3×3 for energies, which are extrapolated from a Gaussian smearing of 0.2 eV. Each energy had a search for lower electronic states. rev-vdW-DF2's also tested for a magnet, and the other methods have spin only where it found one. Each layer is the lowest that was found with every copy whole and touching the slab, and with no atom of the slab over about 1.8 Å from its site. It has to repeat with the cell, so an order that doesn't fit is missed. Copies may not come within bonding distance, of about 1.25 single bonds, except by metal, Si or B atoms, or as bare P. Nothing here tests a layer against breaking up, or against a compound of the film.", "known_errors": ["Against 9 binding energies of H, O and small molecules on Ru, Rh and Ir, derived from measurements, the mean absolute error was 0.33 eV (29% of the mean size) in rev-vdW-DF2, 0.49 (43%) in r²SCAN+rVV10, 0.33 (29%) in optB88-vdW and 0.29 (25%) in RPBE. In rev-vdW-DF2, all of them were too strong. RPBE's error is mostly that of NH₃ and two alkanes, which it binds too weakly or not at all. In rev-vdW-DF2, 7 differences between them of over 0.2 eV (0.61 on average) were 25% off, and 100% had the right sign. So rev-vdW-DF2 missed our pass mark (0.2 eV and 25%, with differences under 50% off and 85% right in sign). Trends between faces are barely tested. No measured case had a halogen, a precursor or a large ligand, or was on Mo or a compound.", "Against the 7 densest layers seen in vacuum on Ru and Rh, the mean absolute error was 0.10 of a layer (17% of the mean size) in rev-vdW-DF2, 0.14 (23%) in r²SCAN+rVV10, 0.10 (17%) in optB88-vdW and 0.08 (14%) in RPBE. Ours end where one more molecule binds by under 30 kT, partly at assumed temperatures, and Cl's and Br's were 56% and 31% too dense in rev-vdW-DF2, though slow sticking may limit the measured ones. Against 2 measured falls of binding with coverage on Ru, the mean absolute error was 0.18 eV (41% of the mean size) in rev-vdW-DF2, 0.15 (34%) in r²SCAN+rVV10, 0.18 (40%) in optB88-vdW and 0.07 (16%) in RPBE. So rev-vdW-DF2 met our pass mark (20% in the layers, and 0.2 eV and 50% in the falls). No measured case was of a large ligand, or on Mo or a compound.", "For 42 random fragments and faces, a search twice as long from another seed differed by 0.010 eV a copy on average over 216 counts (4% of their mean change with coverage), and 0.24 at worst, where no atom of the slab had moved by over 0.8 Å. Where one had, it was 0.037 eV a copy on average over 69 counts (11% of their mean change with coverage), and 0.23 at worst.", "In 54 random cases with no spin in the narrower cells, VASP's r²SCAN+rVV10 gave the changes in a copy's mean energy with coverage within 0.011 eV of this program's on average (2.4% of their mean size), and 0.05 eV at worst."], "search": "At each count the learned potential PET-MAD began 64 to 128 relaxations, of ordered and random arrangements and of changes to the lowest. Another learned potential also ranked the lowest, with short anneals. DFT relaxed up to 4 of each count, and a lower one may exist.", "reaction": "SiH4(g) → Si* + 2 H2(g)", "how_to_read": "A further copy's energy is the mean for those added since the row before. Structures have z from the clean slab's highest atom. Only the last listed copy vibrates, with everything else still, and it needn't be a typical one.", "clean_face_in_rev-vdW-DF2": {"sides_Å": [[10.04, 0.0], [-0.74, 10.01]], "repeats_of_its_smallest_cell": 3, "work_function_eV": 4.92, "highest_atoms_Å": "Mo 1.76 9.10 -2.03; Mo 5.35 5.76 -2.03; Mo 8.95 2.43 -2.03; Mo 5.74 2.58 -2.03; Mo 8.59 9.25 -2.03; Mo 2.15 5.92 -2.03; Si 4.12 0.83 -0.90; Si 6.97 7.51 -0.90; Si 0.53 4.17 -0.90; Mo 3.24 3.49 -1.02; Mo 6.84 0.16 -1.02; Mo -0.35 6.83 -1.02; Mo 1.40 1.51 -1.02; Mo 4.26 8.19 -1.02; Mo 7.85 4.85 -1.02; Si 0.16 9.18 0.00; Si 3.75 5.84 0.00; Si 7.34 2.50 0.00; Si 1.95 7.51 0.00; Si 5.55 4.17 0.00; Si 9.14 0.83 0.00"}, "layers": [{"copies": 1, "per_nm²": 1.0, "each_further_copy_eV": {"rev-vdW-DF2": -0.01, "r²SCAN+rVV10": 0.06, "optB88-vdW": 0.14, "RPBE": 0.18, "range": "0.19 eV, of values near zero (0.15 eV without RPBE)", "signs": "too near zero to tell"}, "in_rev-vdW-DF2": {"copies_by_their_bonds": {"Si to 3 Mo and 3 Si": 1}, "bonds_to_the_slab_Å": {"Si–Mo": "3.02 to 3.06", "Si–Si": "2.43 to 2.49"}, "mean_bader_charge_e": 0.04, "work_function_eV": 4.89, "largest_move_of_a_slab_atom_Å": 0.12, "the_last_copy's_wavenumbers_cm-1": "148 222 249", "structure_Å": "Si 8.01 8.63 0.86"}}, {"copies": 4, "per_nm²": 4.0, "each_further_copy_eV": {"rev-vdW-DF2": -0.46, "r²SCAN+rVV10": -0.4, "optB88-vdW": -0.36, "RPBE": -0.23, "range": "0.23 eV, 63% of their mean size (0.10 eV without RPBE)", "signs": "agree"}, "mean_of_all_copies_eV": {"rev-vdW-DF2": -0.35, "r²SCAN+rVV10": -0.28, "optB88-vdW": -0.24, "RPBE": -0.13}, "in_rev-vdW-DF2": {"copies_by_their_bonds": {"Si to 2 Mo and 1 Si": 2, "Si to 1 Mo and 2 Si": 2}, "bonds_to_the_slab_Å": {"Si–Mo": "2.56 to 2.81", "Si–Si": "2.35 to 2.51"}, "to_the_nearest_other_copy_Å": "2.44", "contacts_of_bonding_length_between_copies": {"Si–Si": 3}, "mean_bader_charge_e": 0.01, "work_function_eV": 4.95, "largest_move_of_a_slab_atom_Å": 0.17, "the_last_copy_is_bonded": "Si to 1 Mo and 2 Si", "the_last_copy's_wavenumbers_cm-1": "192 233 307", "structure_Å": "Si 3.09 1.82 1.05; Si 7.30 0.91 1.68; Si 4.44 9.89 1.05; Si 3.96 4.01 1.68"}}, {"copies": 6, "per_nm²": 6.0, "each_further_copy_eV": {"rev-vdW-DF2": -0.38, "r²SCAN+rVV10": -0.31, "optB88-vdW": -0.27, "RPBE": -0.12, "range": "0.26 eV, 96% of their mean size (0.11 eV without RPBE)", "signs": "agree"}, "mean_of_all_copies_eV": {"rev-vdW-DF2": -0.36, "r²SCAN+rVV10": -0.29, "optB88-vdW": -0.25, "RPBE": -0.12}, "in_rev-vdW-DF2": {"copies_by_their_bonds": {"Si to 1 Mo and 2 Si": 3, "Si to 2 Mo and 1 Si": 3}, "bonds_to_the_slab_Å": {"Si–Mo": "2.50 to 2.85", "Si–Si": "2.34 to 2.54"}, "to_the_nearest_other_copy_Å": "2.42 to 2.44", "contacts_of_bonding_length_between_copies": {"Si–Si": 4}, "mean_bader_charge_e": 0.02, "work_function_eV": 5.0, "largest_move_of_a_slab_atom_Å": 0.17, "the_last_copy_is_bonded": "Si to 2 Mo and 1 Si", "the_last_copy's_wavenumbers_cm-1": "179 241 290", "structure_Å": "Si 7.40 4.11 1.69; Si 3.59 7.65 1.70; Si 10.75 1.02 1.70; Si 9.51 5.15 1.04; Si 4.58 9.74 1.00; Si 1.54 3.22 1.05"}}, {"copies": 8, "per_nm²": 8.0, "each_further_copy_eV": {"rev-vdW-DF2": -0.11, "r²SCAN+rVV10": -0.03, "optB88-vdW": 0.09, "RPBE": 0.16, "range": "0.27 eV, of values near zero (0.20 eV without RPBE)", "signs": "differ"}, "mean_of_all_copies_eV": {"rev-vdW-DF2": -0.3, "r²SCAN+rVV10": -0.22, "optB88-vdW": -0.16, "RPBE": -0.05}, "in_rev-vdW-DF2": {"copies_by_their_bonds": {"Si to 2 Mo and 1 Si": 4, "Si to 1 Mo and 2 Si": 3, "Si to 3 Mo and 3 Si": 1}, "bonds_to_the_slab_Å": {"Si–Mo": "2.54 to 3.02", "Si–Si": "2.35 to 2.60"}, "to_the_nearest_other_copy_Å": "2.44 to 3.66", "contacts_of_bonding_length_between_copies": {"Si–Si": 7}, "mean_bader_charge_e": 0.0, "work_function_eV": 4.93, "largest_move_of_a_slab_atom_Å": 0.23, "the_last_copy_is_bonded": "Si to 3 Mo and 3 Si", "the_last_copy's_wavenumbers_cm-1": "144 228 261", "structure_Å": "Si 7.15 4.35 1.73; Si 3.91 7.81 1.85; Si 0.95 0.78 1.73; Si 8.08 6.49 1.03; Si 4.29 10.12 1.12; Si 3.03 1.86 1.03; Si 6.18 8.37 1.12; Si 1.51 5.24 0.86"}}, {"copies": 10, "per_nm²": 9.9, "each_further_copy_eV": {"rev-vdW-DF2": 0.01, "r²SCAN+rVV10": 0.09, "optB88-vdW": 0.21, "RPBE": 0.27, "range": "0.26 eV, 179% of their mean size (0.20 eV without RPBE)", "signs": "too near zero to tell"}, "mean_of_all_copies_eV": {"rev-vdW-DF2": -0.24, "r²SCAN+rVV10": -0.16, "optB88-vdW": -0.09, "RPBE": 0.01}, "in_rev-vdW-DF2": {"copies_by_their_bonds": {"Si to 2 Mo and 1 Si": 5, "Si to 1 Mo and 2 Si": 4, "Si to 2 Mo and 3 Si": 1}, "bonds_to_the_slab_Å": {"Si–Mo": "2.54 to 2.97", "Si–Si": "2.37 to 2.83"}, "to_the_nearest_other_copy_Å": "2.32 to 2.50", "contacts_of_bonding_length_between_copies": {"Si–Si": 12}, "mean_bader_charge_e": -0.01, "work_function_eV": 4.85, "largest_move_of_a_slab_atom_Å": 0.26, "the_last_copy_is_bonded": "Si to 2 Mo and 1 Si", "the_last_copy's_wavenumbers_cm-1": "213 278 329", "structure_Å": "Si 7.37 4.38 1.77; Si 4.07 7.55 1.87; Si -0.67 3.19 0.84; Si 8.16 6.57 1.04; Si 4.16 9.92 1.16; Si 1.78 3.45 1.27; Si 6.46 10.53 1.86; Si 0.25 7.58 1.80; Si 2.17 11.44 1.11; Si 6.27 8.20 1.13"}}, {"copies": 12, "per_nm²": 11.9, "each_further_copy_eV": {"rev-vdW-DF2": -0.29, "r²SCAN+rVV10": -0.22, "optB88-vdW": -0.1, "RPBE": 0.01, "range": "0.30 eV, 194% of their mean size (0.19 eV without RPBE)", "signs": "too near zero to tell"}, "mean_of_all_copies_eV": {"rev-vdW-DF2": -0.24, "r²SCAN+rVV10": -0.17, "optB88-vdW": -0.09, "RPBE": 0.01}, "in_rev-vdW-DF2": {"copies_by_their_bonds": {"Si to 1 Mo and 1 Si": 6, "Si to 2 Mo and 1 Si": 6}, "bonds_to_the_slab_Å": {"Si–Mo": "2.57 to 2.94", "Si–Si": "2.36 to 2.52"}, "to_the_nearest_other_copy_Å": "2.37 to 2.40", "contacts_of_bonding_length_between_copies": {"Si–Si": 18}, "mean_bader_charge_e": 0.0, "work_function_eV": 4.49, "largest_move_of_a_slab_atom_Å": 0.19, "the_last_copy_is_bonded": "Si to 2 Mo and 1 Si", "the_last_copy's_wavenumbers_cm-1": "200 278 314", "structure_Å": "Si 1.12 10.28 1.80; Si 4.71 6.94 1.80; Si -1.73 3.60 1.80; Si 6.57 5.22 1.80; Si -0.62 11.89 1.80; Si 2.98 8.55 1.80; Si -1.94 6.93 1.13; Si 1.66 3.59 1.13; Si 4.51 10.27 1.13; Si 2.72 11.93 1.13; Si 6.31 8.59 1.13; Si -0.13 5.26 1.13"}}, {"copies": 14, "per_nm²": 13.9, "each_further_copy_eV": {"rev-vdW-DF2": 0.08, "r²SCAN+rVV10": 0.26, "optB88-vdW": 0.13, "RPBE": 0.37, "range": "0.29 eV, 138% of their mean size (0.18 eV without RPBE)", "signs": "agree"}, "mean_of_all_copies_eV": {"rev-vdW-DF2": -0.2, "r²SCAN+rVV10": -0.11, "optB88-vdW": -0.06, "RPBE": 0.06}, "in_rev-vdW-DF2": {"copies_by_their_bonds": {"Si to 1 Mo and 1 Si": 6, "Si to 1 Si": 3, "Si to 1 Mo and 2 Si": 2, "Si to 2 Mo and 1 Si": 2, "Si to 2 Mo": 1}, "bonds_to_the_slab_Å": {"Si–Mo": "2.57 to 3.15", "Si–Si": "2.38 to 2.85"}, "to_the_nearest_other_copy_Å": "2.37 to 2.43", "contacts_of_bonding_length_between_copies": {"Si–Si": 21}, "mean_bader_charge_e": 0.0, "work_function_eV": 4.4, "largest_move_of_a_slab_atom_Å": 0.22, "the_last_copy_is_bonded": "Si to 2 Mo and 1 Si", "the_last_copy's_wavenumbers_cm-1": "280 294 332", "structure_Å": "Si 7.93 4.15 1.66; Si 0.33 4.36 1.54; Si 5.66 4.70 2.52; Si 0.35 6.81 1.66; Si 4.44 2.84 1.63; Si 5.83 0.87 1.48; Si 8.11 0.04 2.01; Si 6.32 8.12 1.12; Si 2.07 2.74 1.37; Si 4.47 6.93 2.01; Si -0.36 9.02 2.51; Si 2.15 0.37 1.63; Si 3.46 9.13 1.48; Si 8.10 6.46 0.95"}}, {"copies": 16, "per_nm²": 15.9, "each_further_copy_eV": {"rev-vdW-DF2": 0.49, "r²SCAN+rVV10": 0.56, "optB88-vdW": 0.67, "RPBE": 0.68, "range": "0.19 eV, 32% of their mean size (0.18 eV without RPBE)", "signs": "agree"}, "mean_of_all_copies_eV": {"rev-vdW-DF2": -0.11, "r²SCAN+rVV10": -0.03, "optB88-vdW": 0.03, "RPBE": 0.14}, "in_rev-vdW-DF2": {"copies_by_their_bonds": {"Si to 1 Si": 5, "Si to 1 Mo and 2 Si": 4, "Si to 2 Mo and 1 Si": 3, "Si to 2 Si": 2, "Si to 1 Mo and 1 Si": 2}, "bonds_to_the_slab_Å": {"Si–Mo": "2.52 to 3.17", "Si–Si": "2.39 to 2.93"}, "to_the_nearest_other_copy_Å": "2.33 to 2.45", "contacts_of_bonding_length_between_copies": {"Si–Si": 28}, "mean_bader_charge_e": -0.01, "work_function_eV": 4.38, "largest_move_of_a_slab_atom_Å": 0.2, "the_last_copy_is_bonded": "Si to 2 Mo and 1 Si", "the_last_copy's_wavenumbers_cm-1": "191 242 334", "structure_Å": "Si 7.99 9.23 2.03; Si 1.91 6.77 2.48; Si 1.69 3.64 0.96; Si 5.85 10.24 1.70; Si 9.33 1.33 2.84; Si 5.49 7.70 1.27; Si 7.24 2.59 2.51; Si 4.21 5.98 2.43; Si 5.08 3.68 2.36; Si 1.41 1.46 1.75; Si 3.66 9.63 1.17; Si 3.64 2.13 1.21; Si 1.54 9.12 2.22; Si 8.17 4.65 1.62; Si 0.25 5.55 1.30; Si 7.91 6.93 1.16"}}, {"copies": 18, "per_nm²": 17.9, "each_further_copy_eV": {"rev-vdW-DF2": 0.0, "r²SCAN+rVV10": 0.26, "optB88-vdW": 0.31, "RPBE": 0.21, "range": "0.31 eV, 159% of their mean size (0.31 eV without RPBE)", "signs": "too near zero to tell"}, "mean_of_all_copies_eV": {"rev-vdW-DF2": -0.1, "r²SCAN+rVV10": 0.01, "optB88-vdW": 0.06, "RPBE": 0.15}, "in_rev-vdW-DF2": {"copies_by_their_bonds": {"Si to 1 Mo and 1 Si": 12, "Si to 1 Si": 6}, "bonds_to_the_slab_Å": {"Si–Mo": "2.67", "Si–Si": "2.56 to 2.60"}, "to_the_nearest_other_copy_Å": "2.43 to 2.45", "contacts_of_bonding_length_between_copies": {"Si–Si": 36}, "mean_bader_charge_e": 0.0, "work_function_eV": 4.39, "largest_move_of_a_slab_atom_Å": 0.12, "the_last_copy_is_bonded": "Si to 1 Mo and 1 Si", "the_last_copy's_wavenumbers_cm-1": "188 275 299", "structure_Å": "Si 7.34 2.50 2.63; Si 3.75 5.84 2.63; Si 0.15 9.18 2.63; Si 0.46 5.91 1.48; Si 6.90 9.25 1.48; Si 4.05 2.57 1.48; Si 5.23 7.45 1.48; Si 1.64 10.79 1.48; Si 8.83 4.11 1.48; Si 0.60 2.43 1.48; Si 7.04 5.77 1.48; Si 3.45 9.11 1.48; Si 9.14 0.83 2.63; Si 5.55 4.17 2.63; Si 1.95 7.51 2.63; Si 5.86 0.89 1.48; Si 2.27 4.23 1.48; Si -1.33 7.57 1.48"}}], "denser_layers": "With 19 copies DFT's relaxations left no such layer: a copy rose out of contact with the slab (4 starts). So the last row is where the search ended, and a real layer may saturate before or after it.", "unevenness": "In rev-vdW-DF2 these counts lie above patches of a thinner and a denser layer: 10 (0.32 eV a cell), 16 (0.49 eV a cell). Either the copies gather into islands, or the cell or the search missed a lower arrangement.", "lower_structures": ["In rev-vdW-DF2, with 16 in the cell, a start in which a copy rose out of contact with the slab ended 0.60 eV a cell lower, so that layer is at best metastable."], "whether_the_methods_agree_on_further_copies": {"margin_eV": 0.05, "on_each_member's_sign": {"agree": 4, "disagree": 1, "too_close_to_tell": 4}, "on_each_pair's_order": {"agree": 28, "disagree": 3, "too_close_to_tell": 5}}, "run_times": ["a search for a fragment's layers with the learned potential PET-MAD (75 atoms): 2,721 s on 16 vCPUs (Intel Xeon).", "anneals by molecular dynamics, and relaxations with a learned potential, and not DFT, 10 runs (55 to 73 atoms): 101 to 161 s each on one shared H100.", "relaxations with a learned potential, and not DFT, 10 runs (55 to 73 atoms): 1 to 3 s each on one shared H100.", "rev-vdW-DF2 relaxation of a slab in our DFT code, 40 runs (54 to 73 atoms): 20 to 224 s each on 16 vCPUs (AMD EPYC, Intel Xeon).", "rev-vdW-DF2 single point on a slab in our DFT code, with a search for lower electronic states, 11 runs (54 to 72 atoms): 14 to 391 s each on 16 vCPUs (AMD EPYC, Intel Xeon).", "r²SCAN+rVV10 single point on a slab in our DFT code, with a search for lower electronic states, 10 runs (54 to 72 atoms): 61 to 214 s each on 16 vCPUs (AMD EPYC, Intel Xeon).", "optB88-vdW single point on a slab in our DFT code, with a search for lower electronic states, 10 runs (54 to 72 atoms): 19 to 113 s each on 16 vCPUs (AMD EPYC, Intel Xeon).", "RPBE single point on a slab in our DFT code, with a search for lower electronic states, 10 runs (54 to 72 atoms): 16 to 54 s each on 16 vCPUs (AMD EPYC, Intel Xeon).", "rev-vdW-DF2 force constants of an adsorbate by finite differences in our DFT code, 9 runs (55 to 72 atoms): 40 to 237 s each on 16 vCPUs (AMD EPYC, Intel Xeon)."]}